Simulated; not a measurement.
{"formula": "RbKZn2As2", "space_group": "P-3m1", "property": "orbital make-up of the electronic states", "method": {"name": "r²SCAN+rVV10, with Löwdin's projections of the states", "program": "our DFT code", "known_error": "In our tests on 61 crystals, our DFT code and VASP agreed within 0.05 eV on a centre and 1 point on a share nine times in ten, but another choice of orbitals often changes a share by 10 to 60% of itself, and typically moves a centre by 0.1 eV, or by 0.3 for an early metal's d and 0.7 for a metal's p."}, "notes": ["Our DFT code projects the states on free atoms' orbitals, made orthogonal by Löwdin's method, and our own script averages over energy, so counts and shares are approximate.", "A shell's centre is the mean energy of the middle 80% of its filled states, over all its element's atoms, and its marks are the means around their 10% and 90% points. Its count includes its share of the bonds, so a formally empty shell has one too.", "In our tests against measurement (in arXiv:1505.05245 and arXiv:2007.11150), r²SCAN put the d states of Zn and Cd 1.6 to 3.2 eV too high.", "Energies are from the valence-band top, and states are counted down to −17 eV. A shell may have gaps between its marks, so its centre is a mean and needn't be a level. Weight in a distant band can pull a mark far out, and the centre too.", "The shares of the highest filled and the lowest empty state are means over any states that are degenerate with them. Those within 0.3 eV can differ, since a flatter band nearby can outweigh that state.", "These states are calculated without spin–orbit coupling, which would split Rb 4p."], "caution": "Some of these results are doubtful; see the notes after them.", "values": {"filled_shells": {"Rb 4p": {"electrons_per_atom": 6.0, "centre_eV": -11.97, "lower_mark_eV": -12.2, "upper_mark_eV": -11.6}, "K 3p": {"electrons_per_atom": 6.0, "centre_eV": -14.43, "lower_mark_eV": -14.5, "upper_mark_eV": -14.4}, "Zn 3d": {"electrons_per_atom": 10.0, "centre_eV": -7.13, "lower_mark_eV": -7.3, "upper_mark_eV": -6.9}, "As 4s": {"electrons_per_atom": 1.8, "centre_eV": -10.42, "lower_mark_eV": -11.2, "upper_mark_eV": -6.6}, "As 4p": {"electrons_per_atom": 4.7, "centre_eV": -2.05, "lower_mark_eV": -5.0, "upper_mark_eV": -0.8}}, "shares_within_0.3_eV_of_the_valence_band_top_percent": {"As 4p": 87, "Zn 3d": 5, "the rest": 8}, "shares_within_0.3_eV_of_the_conduction_band_bottom_percent": {"As 4s": 34, "As 4p": 8, "Zn 3d": 1, "the rest": 57}, "shares_of_the_highest_filled_state_percent": {"As 4p": 88, "Zn 3d": 5, "the rest": 7}, "shares_of_the_lowest_empty_state_percent": {"As 4s": 40, "Zn 3d": 1, "the rest": 59}}, "structure": {"cell": {"a": 4.207, "c": 10.465}, "sites": [["Rb", "1a", 0, 0, 0], ["K", "1b", 0, 0, 0.5], ["Zn", "2d", "1/3", "2/3", 0.2596], ["As", "2d", "1/3", "2/3", 0.7414]], "relaxed_in": "r²SCAN+rVV10", "starting_structure": "a calculated one from the Open Quantum Materials Database"}, "ground_state": {"method": "r²SCAN+rVV10", "program": "our DFT code", "energy_above_hull_meV_per_atom": 0, "magnetic_order": "none"}, "notes_on_the_results": {"notes": ["The highest energy at which Rb 4p holds most of the states is −11.78 eV, and the next band begins 0.35 eV above that. The highest energy at which K 3p holds most of the states is −14.33 eV, and the next band begins 2.00 eV above that.", "At the conduction-band bottom the band is so light that few k-points lie near it, so the shares within 0.3 eV of it may be off by 10 points.", "The rest of the states lies in shells that aren't named, such as most elements' outer s, or in no orbital, as between the atoms. At the conduction-band bottom it is so large that the named shells are a poor description. Most metals' empty p shells aren't projected on, so their neighbours' counts and shares take in part of that weight.", "The remaining notes are on the crystal's structure and ground state.", "At its size, the gap in r²SCAN+rVV10 is typically 20 to 40% too narrow, by our tests, and can be under half the real one."]}, "run_times": {"this_property": ["Our DFT code, r²SCAN+rVV10 single point with density of states (6 atoms, 192 k-points, 1,350-point k-mesh for the density of states): 9 s on 16 vCPUs (Intel Xeon)."]}}